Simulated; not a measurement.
{"formula": "MoP2O6(P2O7)", "space_group": "P2_12_12_1", "property": "Bader charges", "method": {"name": "r²SCAN, with Bader's analysis of the density", "program": "our DFT code", "known_error": "In our tests on over 100 crystals, our DFT code's and VASP's mean charges of an element differed by 0.01 e in the median, and by about 0.3 e at most, in perchlorates, where our DFT code's match a calculation with all the electrons."}, "notes": ["Sites are numbered by element in the order of the structure's list, and are given only where an element's atoms differ by 0.05 e or more.", "A Bader charge is not an oxidation state: in a salt it's usually smaller, and in an alloy it also counts how the atoms share the space.", "Our own script averages the atoms' charges, and gives any maximum of the density on a bond between two like atoms of a non-metal or metalloid to those atoms.", "The remaining notes are on the crystal's structure and ground state.", "The gap in r²SCAN is typically 20 to 30% too narrow, by our tests."], "values": {"mean_charges_e": {"Mo": 2.99, "P": 3.86, "O": -1.42}, "charges_of_unlike_sites_e": {"O1": -1.59, "O2": -1.35, "O3": -1.45, "O4": -1.28, "O5": -1.26, "O6": -1.36, "O7": -1.42, "O8": -1.43, "O9": -1.33, "O10": -1.46, "O11": -1.32, "O12": -1.59, "O13": -1.59}, "mean_basin_volumes_Å3": {"Mo": 8.4, "P": 3.0, "O": 16.1}}, "structure": {"cell": {"a": 7.056, "b": 8.157, "c": 16.426}, "sites": [["Mo", "4a", 0.2434, 0.2427, 0.271], ["P", "4a", 0.0689, 0.6128, 0.0812], ["P", "4a", 0.0842, 0.1685, 0.5839], ["P", "4a", 0.1111, 0.1167, 0.8398], ["P", "4a", 0.1155, 0.6026, 0.3409], ["O", "4a", 0.0074, 0.7113, 0.002], ["O", "4a", 0.0549, 0.1946, 0.3512], ["O", "4a", 0.0593, 0.4356, 0.0801], ["O", "4a", 0.0815, 0.6878, 0.6933], ["O", "4a", 0.0781, 0.1762, 0.1897], ["O", "4a", 0.0801, 0.7081, 0.8562], ["O", "4a", 0.116, 0.0693, 0.9246], ["O", "4a", 0.1356, 0.5519, 0.4248], ["O", "4a", 0.1524, 0.464, 0.276], ["O", "4a", 0.1698, 0.0083, 0.5933], ["O", "4a", 0.16, 0.9763, 0.7775], ["O", "4a", 0.2224, 0.3208, 0.5976], ["O", "4a", 0.2469, 0.2581, 0.8079]], "relaxed_in": "r²SCAN", "starting_structure": "a calculated one from the Alexandria database"}, "ground_state": {"method": "r²SCAN", "program": "our DFT code", "energy_above_hull_meV_per_atom": 93, "magnetic_order": "none"}, "notes_on_the_results": {"notes": ["The basins leave out 2% of the cell, where the density is under 0.001 electrons per bohr³.", "The remaining notes are on the crystal's structure and ground state.", "Another structure of this formula, one from the Materials Project in space group P-1, lies 6 meV per atom below the crystal."]}, "run_times": {"this_property": ["Our DFT code, r²SCAN single point with Bader charges (72 atoms, 48 k-points): 3.0 min on 16 vCPUs (Intel Xeon)."]}}